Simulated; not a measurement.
{"formula": "Ag2HfF6", "space_group": "P-62m", "property": "electric field gradients and quadrupole couplings", "method": {"name": "r²SCAN", "program": "dft", "known_error": "In our tests on 74 crystals, 83 quadrupole couplings of various elements lay typically 10% from the measured ones, and within 25% four times in five, though small ones can be far off."}, "notes": ["The gradients are for atoms at rest. Vzz is the tensor's principal value of largest size. A coupling is the size of eQVzz/h, for the isotope's tabulated quadrupole moment Q (Stone, IAEA, INDC(NDS)-0833, 2021). A site's number counts its element's sites in the structure's order.", "Spin–orbit coupling is left out, which can move the gradients at and beside Hf. In our tests it moved some heavy elements' by next to nothing, and Bi's in Bi₂Se₃ by over half.", "The remaining notes are on the crystal's structure and ground state.", "r²SCAN puts Cu's and Ag's filled d levels too high, so such a compound's gap is typically 1 to 2 eV too narrow, and can close.", "With spin–orbit coupling a gap in r²SCAN is usually too narrow, so it needn't be nearer the real one than the gap without."], "caution": "The crystal's structure or ground state is in some doubt; see the notes after the results.", "values": {"sites": {"Ag": {"Vzz_1e21_V_per_m2": 5.06, "asymmetry": 0.0}, "Hf": {"Vzz_1e21_V_per_m2": 7.46, "asymmetry": 0.0, "Vzz_axis": "along c", "isotope": "177Hf", "quadrupole_coupling_size_MHz": 608, "highest_NQR_line_MHz": 130}, "F1": {"Vzz_1e21_V_per_m2": -7.29, "asymmetry": 0.08}, "F2": {"Vzz_1e21_V_per_m2": 6.53, "asymmetry": 0.55}}}, "structure": {"cell": {"a": 6.143, "c": 3.411}, "sites": [["Ag", "2c", "1/3", "2/3", 0], ["Hf", "1b", 0, 0, 0.5], ["F", "3f", 0.2279, 0, 0], ["F", "3g", 0.664, 0, 0.5]], "relaxed_in": "r²SCAN", "starting_structure": "a calculated one, made by putting other elements into a structure from the Materials Project or the Crystallography Open Database and relaxing it with the learned potential PET-OMat"}, "ground_state": {"method": "r²SCAN", "program": "dft", "energy_above_hull_meV_per_atom": 15, "magnetic_order": "none"}, "notes_on_the_results": {"notes": ["The remaining notes are on the crystal's structure and ground state.", "The crystal lies 15 meV per atom above another structure of this formula, one built by analogy with a form of K₂HfF₆, in space group C2/c."]}, "run_times": {"this_property": ["r²SCAN single point with electric field gradients (9 atoms, 396 k-points): 29 s on 4 vCPUs (Intel Xeon)."]}}